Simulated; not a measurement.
{"formula": "WSe2", "space_group": "R3m", "property": "Seebeck coefficient against doping and temperature", "of": {"carriers": "electrons"}, "method": {"name": "Boltzmann equation at a constant relaxation time, on HSE06's bands with spin–orbit coupling, as our own script fitted them to its levels and r²SCAN's", "program": "The DFT code and BoltzTraP2 26.3.1", "known_error": "In our only tests with gaps over 1 eV in r²SCAN, on three oxides and TiCoSb, whose gaps reach 2.2 eV, it fell short of all 14 measured coefficients, typically by a third."}, "notes": ["BoltzTraP2 interpolated the bands from 372 k-points that symmetry leaves distinct, and misses further points near the edges by about 1 meV.", "Each mass is that of one parabolic band with as many electrons and the same conductivity or Seebeck coefficient.", "The values without an axis are for grains of all orientations side by side.", "While one sign of carrier conducts, the coefficient depends on how the relaxation time changes with energy, and not on its length. The second set of values has scattering in proportion to the density of states, which in doped crystals missed measurements by more, nearly always falling short, and sometimes had the wrong sign.", "Doping only moves the Fermi level in the static crystal's bands, which is crude at 10²¹ per cm³. Phonon drag and polarons are left out, and whether the crystal can be so doped or so heated isn't calculated.", "The remaining notes are on the crystal's structure and ground state.", "The gap in r²SCAN+rVV10 is typically 20 to 30% too narrow, by our tests.", "With spin–orbit coupling a gap in r²SCAN+rVV10 is usually too narrow, so it needn't be nearer the real one than the gap without."], "structure": {"cell": {"a": 3.302, "c": 19.741}, "sites": [["W", "3a", 0, 0, 0], ["Se", "3a", 0, 0, 0.2491], ["Se", "3a", 0, 0, 0.4177]], "relaxed_in": "r²SCAN+rVV10", "starting_structure": "a calculated one from the Alexandria database"}, "values": {"net_doping_per_cm3": [1e+18, 1e+19, 1e+20, 1e+21], "seebeck_coefficient_microvolt_per_K": {"300 K": [-488, -293, -122, -67], "600 K": [-600, -403, -221, -114], "900 K": [-684, -488, -298, -152]}, "seebeck_coefficient_with_scattering_by_density_of_states_microvolt_per_K": {"300 K": [-435, -242, -80, -4], "600 K": [-524, -327, -141, -21], "900 K": [-581, -385, -193, -50]}, "seebeck_coefficient_by_axis_microvolt_per_K": {"a": {"300 K": [-489, -293, -122, -72], "600 K": [-602, -406, -224, -118], "900 K": [-688, -492, -303, -154]}, "c": {"300 K": [-487, -292, -121, -55], "600 K": [-594, -397, -214, -105], "900 K": [-676, -479, -290, -147]}}, "conductivity_over_relaxation_time_1e18_per_ohm_m_s": {"300 K": [0.059, 0.59, 5.6, 48], "600 K": [0.055, 0.55, 5.3, 46], "900 K": [0.05, 0.5, 4.9, 43]}, "conductivity_over_relaxation_time_by_axis_1e18_per_ohm_m_s": {"a": {"300 K": [0.058, 0.58, 5.6, 49], "600 K": [0.054, 0.54, 5.3, 48], "900 K": [0.051, 0.5, 5.0, 45]}, "c": {"300 K": [0.061, 0.61, 5.8, 44], "600 K": [0.055, 0.55, 5.3, 42], "900 K": [0.049, 0.48, 4.7, 39]}}, "undoped_seebeck_coefficient_microvolt_per_K": {"900 K": -113}, "undoped_seebeck_coefficient_with_scattering_by_density_of_states_microvolt_per_K": {"900 K": -88}, "undoped_seebeck_coefficient_by_axis_microvolt_per_K": {"a": {"900 K": -4}, "c": {"900 K": -441}}, "undoped_conductivity_over_relaxation_time_1e18_per_ohm_m_s": {"900 K": 0.0023}, "undoped_conductivity_over_relaxation_time_by_axis_1e18_per_ohm_m_s": {"a": {"900 K": 0.0025}, "c": {"900 K": 0.0017}}, "undoped_carriers_of_each_sign_per_cm3": {"900 K": 2.5e+16}, "fermi_level_above_the_conduction_band_bottom_eV": {"300 K": [-0.08, -0.02, 0.07, 0.27], "600 K": [-0.22, -0.1, 0.03, 0.25], "900 K": [-0.4, -0.22, -0.03, 0.22]}, "conductivity_mass_in_electron_masses": {"300 K": [0.48, 0.48, 0.5, 0.59], "600 K": [0.51, 0.52, 0.53, 0.61], "900 K": [0.57, 0.57, 0.58, 0.65]}, "seebeck_mass_in_electron_masses": {"300 K": [0.96, 0.96, 0.99, 2.3], "600 K": [1.1, 1.1, 1.2, 2.1], "900 K": [1.5, 1.5, 1.6, 2.1]}, "highest_power_factor_over_relaxation_time_1e10_W_per_m_K2_s": {"300 K": 21, "600 K": 60, "900 K": 99}, "doping_at_that_power_factor_per_cm3": {"300 K": 1e+21, "600 K": 1e+21, "900 K": 1e+21}, "seebeck_coefficient_at_that_power_factor_microvolt_per_K": {"300 K": -67, "600 K": -114, "900 K": -152}, "with_a_coefficient_of_at_least_100_microvolt_per_K": {"highest_power_factor_over_relaxation_time_1e10_W_per_m_K2_s": {"300 K": 8.4}, "doping_at_that_power_factor_per_cm3": {"300 K": 1e+20}, "seebeck_coefficient_at_that_power_factor_microvolt_per_K": {"300 K": -124}}, "gap_of_these_bands_eV": 1.36}, "ground_state": {"method": "r²SCAN+rVV10", "program": "dft", "energy_above_hull_meV_per_atom": 0, "magnetic_order": "none"}, "notes_on_the_results": {"notes": ["The bands are r²SCAN's, corrected by a fit to HSE06's own levels at 68 k-points. Near the edges the fit misses a point that is left out of it by about 5 meV, on average.", "The bands have a gap of 1.36 eV, against a gap of 1.03 eV in r²SCAN with spin–orbit coupling.", "Within 0.3 eV of their bottom, the conduction bands have minima at a point near k = (0.19, 0.19, 0) (6 valleys, in one spin–orbit branch), at a point near k = (0.18, 0.17, 0.01) (6 valleys, in one spin–orbit branch, 0.21 eV higher) and at a point near k = (0.33, 0.33, 0) (2 valleys, 0.25 eV higher). Here k is in the reciprocal axes of the conventional cell. Valleys with a barrier of under 15 meV between them count as one. Where the coupling parts the spins, a valley that is named for a point may lie beside it.", "The undoped values hang on the gap, and the coefficient above all on the assumption that electrons and holes have the same relaxation time. At 900 K they hold only for a perfect crystal, since a real one's defects can outnumber so few carriers. At 300 and 600 K the gap is too wide for the sums to give them.", "The highest power factor is sought among the dopings of 10¹⁷ to 10²¹ per cm³ that give the coefficient the carriers' own sign, and leave the Fermi level within 0.5 eV of the gap. At 300, 600 and 900 K it is still rising at one of those limits. At 300 K its coefficient is under 100 μV/K in size, so the carriers' own conduction of heat would leave a poor thermoelectric."]}, "run_times": {"this_property": ["r²SCAN single point, 2 runs (3 atoms): 5 s (196 k-points) and 8 s (722 k-points) on 4 vCPUs (AMD EPYC).", "r²SCAN single point with band energies, 3 runs (3 atoms, 196 k-points): from 5 s (bands at 26 k-points) to 8 s (bands at 112 k-points) on 4 vCPUs (AMD EPYC), summing to 19 s.", "r²SCAN+SOC single point with band energies, 5 runs (3 atoms, 196 k-points): from 14 s (bands at 20 k-points) to 23 s (bands at 176 k-points) on 4 vCPUs (AMD EPYC), summing to 92 s.", "Gaussian-process model of a hybrid's correction to the bands, 3 runs: 2 s each on 4 vCPUs (AMD EPYC), summing to 6 s.", "HSE06+SOC single point with band energies, 2 runs (3 atoms, 128 k-points, light settings): 60 s (bands at 28 k-points) and 64 s (bands at 20 k-points) on 16 vCPUs (AMD EPYC).", "BoltzTraP2, band interpolation and Boltzmann transport (3 atoms, 6 bands, 372 irreducible k-points): 10 s on 4 vCPUs (AMD EPYC).", "BoltzTraP2, band interpolation and search for valleys (3 atoms, 6 bands, 372 irreducible k-points): 7 s on 4 vCPUs (AMD EPYC).", "Together these used 43 vCPU-minutes."]}}